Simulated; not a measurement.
{"series": "AlH3(N(CH3)3)* → AlH2(N(CH3)3)* + H* on Mo(110)", "what_changes": "the layer that covers the face", "about": "These values are gathered from the members' own records, and the series may have further members that aren't given here. A pair of members is compared in the methods that have both. The methods disagree on it if two put it in opposite orders, each by more than any stated margin, and it's otherwise too close to tell if one is within that margin. Signs are counted likewise. A percentage is null where the mean size is within the margin. Agreement between methods doesn't show that they're right.", "quantities": [{"quantity": "the top above the free molecule, in eV", "methods_and_checks": ["Plane-wave PAW DFT. rev-vdW-DF2 made the structures and vibrations, from starts that learned potentials proposed, and r²SCAN+rVV10, optB88-vdW and RPBE are single points on those structures. optB88-vdW is close kin to rev-vdW-DF2, so their agreement shows little. RPBE has no dispersion, so it binds large fragments too weakly, to the slab and to each other. A star marks what is adsorbed. Energies are electronic, with no zero-point energy unless they say so. PET-MAD ran with D3 dispersion. A covered cell keeps its whole layer, and no barrier to getting through that is counted. Against 15 barriers of small molecules on Ru, Rh, Ir and NiAl, derived from measurements (three are those of functionals that match molecular beams, one of them RPBE), the mean absolute error was 0.41 eV (46% of the mean size) in rev-vdW-DF2, 0.50 (55%) in r²SCAN+rVV10, 0.35 (39%) in optB88-vdW and 0.16 (18%) in RPBE. On average rev-vdW-DF2 put the 7 from the gas 0.56 eV (77%) too low, the 5 splittings on the surface 0.29 eV (31%) too low and the 3 recombinations 0.28 eV (22%) too high. In rev-vdW-DF2, 29 differences between them of over 0.2 eV (0.87 on average) were 58% off, and 86% had the right sign. So rev-vdW-DF2 missed our pass mark (0.2 eV and 25%, with differences under 50% off and 85% right in sign). RPBE met it. Trends between faces are barely tested. No measured case had a halogen, a precursor or a large ligand, or was on Mo or a silicide. That check is of clean faces. Among spectators only two values were checked, water's binding among O on Ru and CO's barrier to burning among O on Rh (with 0.44 of a layer, against the measured 0.5), and the mean absolute error was 0.18 eV (20% of the mean size) in rev-vdW-DF2, 0.33 (37%) in r²SCAN+rVV10, 0.18 (21%) in optB88-vdW and 0.27 (30%) in RPBE. These are too few for a pass."], "members": [{"member": "none", "rev-vdW-DF2": -3.46, "r²SCAN+rVV10": -3.88, "optB88-vdW": -3.33, "RPBE": -2.51}, {"member": "(Cp)*, 4 in the cell, or 2.3 a nm² (Cp is cyclopentadienyl, C5H5)", "note": "Its own record lists doubts.", "rev-vdW-DF2": -3.15, "r²SCAN+rVV10": -3.54, "optB88-vdW": -3.04, "RPBE": -1.63}, {"member": "acac*, 4 in the cell, or 2.3 a nm² (acac is acetylacetonate, C5H7O2)", "note": "Its own record lists doubts. ", "rev-vdW-DF2": -2.85, "r²SCAN+rVV10": -3.44, "optB88-vdW": -2.61, "RPBE": -1.2}, {"member": "(CH3)3CN*, 5 in the cell, or 2.9 a nm²", "note": "Its own record lists doubts.", "rev-vdW-DF2": -2.47, "r²SCAN+rVV10": -2.88, "optB88-vdW": -2.4, "RPBE": -0.5}, {"member": "N(CH3)2*, 4 in the cell, or 3.6 a nm²", "note": "Its own record lists doubts. ", "rev-vdW-DF2": -2.21, "r²SCAN+rVV10": -2.61, "optB88-vdW": -2.15, "RPBE": -0.46}, {"member": "Br*, 6 in the cell, or 5.3 a nm²", "note": "Its own record lists doubts. ", "rev-vdW-DF2": -2.67, "r²SCAN+rVV10": -3.07, "optB88-vdW": -2.56, "RPBE": -1.31}, {"member": "I*, 6 in the cell, or 5.3 a nm²", "note": "Its own record lists doubts.", "rev-vdW-DF2": -2.19, "r²SCAN+rVV10": -2.47, "optB88-vdW": -2.1, "RPBE": -0.7}, {"member": "Cl*, 9 in the cell, or 8.0 a nm²", "note": "The Al–H distance is already 2.03 Å in the minimum before this saddle, which is past what counts as a bond. Its own record lists doubts. ", "r²SCAN+rVV10": -1.57, "optB88-vdW": -1.25, "RPBE": 0.11}, {"member": "F*, 12 in the cell, or 10.7 a nm²", "note": "Its own record lists doubts. ", "rev-vdW-DF2": -3.26, "r²SCAN+rVV10": -3.64, "optB88-vdW": -3.11}, {"member": "O*, 12 in the cell, or 10.7 a nm²", "note": "On the lowest proposed path DFT found no saddle, and its start relaxed straight to the products. Its own record lists doubts. ", "r²SCAN+rVV10": -3.15, "optB88-vdW": -2.62, "RPBE": -1.61}, {"member": "Al*, 16 in the cell, or 14.3 a nm²", "note": "Its own record lists doubts.", "rev-vdW-DF2": -1.36, "r²SCAN+rVV10": -1.63, "optB88-vdW": -1.33, "RPBE": -0.55}]}]}